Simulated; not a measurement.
{"formula": "Ba2ZnGa2", "space_group": "Immm", "property": "Bader charges", "method": {"name": "r²SCAN, with Bader's analysis of the density", "program": "our DFT code", "known_error": "In our tests on over 100 crystals, our DFT code's and VASP's mean charges of an element differed by 0.01 e in the median, and by about 0.3 e at most, in perchlorates, where our DFT code's match a calculation with all the electrons."}, "notes": ["A Bader charge is not an oxidation state: in a salt it's usually smaller, and in an alloy it also counts how the atoms share the space.", "Our own script averages the atoms' charges, and gives any maximum of the density on a bond between two like atoms of a non-metal or metalloid to those atoms.", "Electrons between the atoms, as in an electride, count as an atom's unless the density has a maximum there."], "caution": "The crystal's structure or ground state is in some doubt; see the notes after the results.", "structure": {"cell": {"a": 4.287, "b": 6.988, "c": 10.212}, "sites": [["Ba", "4i", 0, 0, 0.3234], ["Zn", "2b", 0, 0.5, 0.5], ["Ga", "4g", 0, 0.191, 0]], "relaxed_in": "r²SCAN", "starting_structure": "a calculated one from the Alexandria database"}, "values": {"mean_charges_e": {"Ba": 1.12, "Zn": -0.41, "Ga": -0.91}, "mean_basin_volumes_Å3": {"Ba": 32.1, "Zn": 25.2, "Ga": 31.8}}, "ground_state": {"method": "r²SCAN", "program": "our DFT code", "energy_above_hull_meV_per_atom": 34, "magnetic_order": "ferromagnetic", "kind_of_order_is_decided_in_this_method": false}, "notes_on_the_results": {"notes": ["The remaining notes are on the crystal's structure and ground state.", "The magnetic order is undecided, since the lowest states are too close to rank with confidence. DFT often gives a metal weak moments that the real one lacks, so this one's may not be real."]}, "run_times": {"this_property": ["Our DFT code, r²SCAN single point with Bader charges (5 atoms, 576 k-points, spin-polarised): 80 s on 4 vCPUs (AMD EPYC)."]}}